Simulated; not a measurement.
{"formula": "Y4CoCu3", "space_group": "P4/mmm", "property": "magnetic ground state among collinear orders", "method": {"name": "r²SCAN", "program": "dft", "known_error": "On metals of V to Ni other than oxides and halides in our tests, it told rightly whether a magnet has a net moment or is an antiferromagnet in 82 of 96, made strong magnets' net moments 14% too large on average, and gave moments to 13 of 22 that have no magnetic order. Its competing phases and elements may have used any of our builds. Put on one zero, their energies agreed within 0.13 meV per atom in nine of ten, but about one magnetic run in fifty ended in another state."}, "notes": ["The moments are spins alone, and a site's is that within a sphere whose radius is about 0.4 of its atom's shortest bond.", "A label such as Y1 counts that element's sites, in the structure's order.", "Moments that are too large can reverse the polarisation's sign, as they do in iron.", "r²SCAN puts the magnetic metals Cr, Fe and Co too low in energy beside many of their compounds, so one that has been made can seem unstable, most of all where that element is among its competing phases.", "In our tests r²SCAN made most magnetic metals' net moments too large, a few by over half. A weak moment can be several times too large, and even a large one may not be real."], "caution": "Some of these results are doubtful; see the notes after them.", "structure": {"cell": {"a": 3.444, "c": 13.824}, "sites": [["Y", "2g", 0, 0, 0.1199], ["Y", "2g", 0, 0, 0.3744], ["Co", "1c", 0.5, 0.5, 0], ["Cu", "1d", 0.5, 0.5, 0.5], ["Cu", "2h", 0.5, 0.5, 0.2477]], "relaxed_in": "r²SCAN", "starting_structure": "a guess, made by putting other elements into a known structure and scaling its cell"}, "values": {"magnetic_order": "ferromagnetic", "kind_of_order_is_decided_in_this_method": false, "net_moment_μB_per_formula_unit": 0.87, "magnetisation_T": 0.062, "site_moments_μB": {"Y1": -0.14, "Co": 1.5}, "spin_polarisation_at_fermi_level_percent": -1, "list_of_orders": [{"order": "parallel spins", "energy_meV_per_magnetic_atom": 0}, {"order": "spins opposed in none of the Co–Co pairs at 3.44 Å, none at 4.87 Å and all at 13.82 Å", "energy_meV_per_magnetic_atom": 3.7}, {"order": "spins opposed in 1/4 of the Co–Co pairs at 3.44 Å, half at 4.87 Å and none at 13.82 Å", "energy_meV_per_magnetic_atom": 65}, {"order": "spins opposed in half of the Co–Co pairs at 3.44 Å, all at 4.87 Å and none at 13.82 Å", "energy_meV_per_magnetic_atom": 87}, {"order": "spins opposed in all of the Co–Co pairs at 3.44 Å, none at 4.87 Å and none at 13.82 Å", "energy_meV_per_magnetic_atom": 188}]}, "ground_state": {"method": "r²SCAN", "program": "dft", "energy_above_hull_meV_per_atom": 21}, "notes_on_the_results": {"notes": ["By their coarse meshes of k-points, the list's energies can be several meV off.", "The polarisation is averaged over about 0.1 eV, and is negative since it favours the minority spin.", "The magnetic order is undecided, since the lowest states are too close to rank with confidence. One of them has opposed spins and no net moment, and the values are for another.", "This is the lowest state found from nine collinear starts. The list's distances and energies, per Co, are from rougher runs with fewer k-points, on the structure relaxed from parallel spins. With the full k-points, and relaxed only where that promised a gain, the best other state lies 3.7 meV per Co higher. The list leaves out further states, from +97 up."]}}